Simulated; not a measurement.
{"formula": "KMgPO4·H2O", "space_group": "Pmn2_1", "property": "relaxed structure and formation energy", "method": {"name": "r²SCAN", "program": "dft", "known_error": "On oxides and halides in our tests, it missed measured formation enthalpies by 0.07 eV per atom and volumes by 1% on average. Its competing phases and elements may have used any of our builds. Put on one zero, their energies agreed within 0.13 meV per atom in nine of ten, but about one magnetic run in fifty ended in another state."}, "notes": ["The hull is built from a list of measured and predicted phases of these elements, in the same method. Most of those were relaxed by a learned potential and then loosely by DFT, which in a few left the potential's cell as it was.", "The formation energy leaves out zero-point energy, which matters with so much hydrogen.", "A label such as O1 counts that element's sites, in the structure's order.", "The formation energy is relative to bcc K, hcp Mg, H₂ molecules, black P (measured enthalpies usually start from red P or else from white P, which lies higher) and O₂ molecules.", "Our list of phases has no other structure of this formula, so none was compared.", "The gap in r²SCAN is typically 20 to 30% too narrow, by our tests."], "caution": "Some of these results are doubtful; see the notes after them.", "structure": {"cell": {"a": 5.575, "b": 8.227, "c": 4.753}, "sites": [["K", "2a", 0, 0.0414, 0], ["Mg", "2a", 0, 0.4831, 0.1261], ["H", "4b", 0.1394, 0.3017, 0.5499], ["P", "2a", 0, 0.7105, 0.5575], ["O", "2a", 0, 0.2887, 0.4278], ["O", "2a", 0, 0.6798, 0.8748], ["O", "2a", 0, 0.8915, 0.4952], ["O", "4b", 0.2204, 0.6239, 0.4174]], "relaxed_in": "r²SCAN", "before_relaxation": {"source": "a measured one from the Crystallography Open Database", "space_group": "Pmn2_1", "cell": {"a": 5.567, "b": 8.219, "c": 4.784}, "sites": [["K", "2a", 0, 0.0386, 0], ["Mg", "2a", 0, 0.4837, 0.1242], ["H", "4b", 0.106, 0.297, 0.5139], ["P", "2a", 0, 0.7098, 0.5572], ["O", "2a", 0, 0.2862, 0.4201], ["O", "2a", 0, 0.6798, 0.8724], ["O", "2a", 0, 0.8907, 0.4956], ["O", "4b", 0.2194, 0.6234, 0.4194]]}}, "values": {"formation_energy_eV_per_atom": -2.232, "energy_above_hull_meV_per_atom": 0, "cohesive_energy_eV_per_atom": 4.71, "band_gap_eV": 5.85, "gap_is_direct": false, "least_direct_gap_eV": 5.86, "density_g_per_cm3": 2.69, "volume_Å3_per_atom": 10.9, "magnetic_order": "none", "dimensions_of_bonding": 3, "is_polar": true, "nearest_neighbours_Å": {"H–O": 0.98, "P–O": 1.52, "Mg–O": 2.01, "K–O": 2.66}, "neighbours": {"K": "9 O at 2.66 to 3.40 Å [2 more O at 3.91 Å]", "Mg": "6 O at 2.01 to 2.18 Å [MgO₆ octahedron, angles 68 to 99°]", "H": "1 O at 0.98 Å, facing 1 O at 2.01 Å (O–H···O 149°)", "P": "4 O (1 at 1.52, 1 at 1.53 and 2 at 1.57 Å)", "O1": "2 H at 0.98 Å (106° apart), 1 Mg at 2.15 Å and 2 K at 2.88 and 3.40 Å", "O2": "1 P at 1.53 Å, 1 Mg at 2.01 Å and 1 K at 3.03 Å", "O3": "1 P at 1.52 Å and 4 K (1 at 2.66, 1 at 2.70 and 2 at 2.84 Å)", "O4": "1 P at 1.57 Å, 2 Mg at 2.05 and 2.18 Å and 1 K at 3.19 Å"}, "shortest_distances_of_other_pairs_Å": {"K–P": 3.44, "Mg–Mg": 3.67, "K–Mg": 3.68, "K–K": 3.73}, "lowest_mixture_of_other_formulas": [{"formula": "KMgPO4", "space_group": "P2_1/c", "share_of_atoms": 0.583, "formation_energy_eV_per_atom": -2.721, "structure_is_from": "the Materials Project"}, {"formula": "KMgPO4·6H2O", "space_group": "Pmn2_1", "share_of_atoms": 0.417, "formation_energy_eV_per_atom": -1.526, "structure_is_from": "the Materials Project"}], "energy_above_that_mixture_meV_per_atom": -9}, "measured": ["Measured at 224 K: a = 5.567 Å, b = 8.219 Å and c = 4.784 Å (Bai et al., Chemistry of Materials, 2019; COD 4003140). The relaxed volume is 0.4% smaller. In the measured cell, the relaxed fractional coordinates put every atom but H within 0.04 Å of its measured place, and every H within 0.26 Å. A measured place of H is often rough, above all where it was found with X-rays, which hardly see H and put it too near the atom that it is bonded to.", "Measured: volume 10.95 Å³/atom (224 K, diffraction)."], "notes_on_the_results": {"notes": ["DFT reaches this structure both by itself and after a learned potential has taken the relaxation's first steps. No distortion of lower symmetry was looked for, except any that an order of spins or orbitals brings, so the crystal may be unstable against one.", "In a separate calculation of its elastic constants at 0 K, a strain lowered the structure's energy, so it came out mechanically unstable. These values are for it undistorted.", "Through its 6 O, Mg shares an edge with 1 P, and corners with 4 Mg (Mg–O–Mg 121°) and 3 P. Through its 4 O, P shares an edge with 1 Mg, and corners with 3 Mg. That count leaves out K.", "The relaxed crystal is itself among the listed phases, and the Materials Project or the COD lists a sample in its space group.", "No moments survive from a start with parallel spins.", "The band gap is indirect, from a point near k = (0.32, 0, 0.36) to Γ. The least direct gap lies at Γ. Here k is in the reciprocal axes of the conventional cell."]}, "run_times": {"relaxation_and_ground_state": ["r²SCAN single point, 3 runs (20 atoms): from 20 s (48 k-points, spin-polarised) to 27 s (180 k-points) on 4 vCPUs (AMD EPYC), summing to 68 s.", "r²SCAN relaxation, 2 runs (20 atoms): 27 s (48 k-points, 5 steps) and 29 s (24 k-points, 9 steps) on 4 vCPUs (AMD EPYC).", "r²SCAN single point with band energies (20 atoms, 48 k-points, bands at 73 k-points): 13 s on 16 vCPUs (AMD EPYC).", "r²SCAN single point with band energies (20 atoms, 48 k-points, bands at 24 k-points): 17 s on 4 vCPUs (AMD EPYC).", "Together these used 13 vCPU-minutes."]}}